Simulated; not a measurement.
{"material": "amorphous Ta₀.₆Hf₀.₄O₂.₃ on monolayer WS₂", "family": "amorphous insulators on monolayer channels", "design": {"channel": "WS2", "host": "Ta", "guest": "Hf", "share": 0.4, "nitrogen": 0}, "what": "one cell of amorphous Ta₀.₆Hf₀.₄O₂.₃", "formula": "Hf12Ta18O69", "method": "Quenched from the melt with the learned potential PET-MAD, which also gave the vibrations, and relaxed with its cell in r²SCAN (our DFT code). The gap with vibrations is from one snapshot, so its difference from the gap at rest is noisy. A gap is at Γ. It passes over one filled level for every 20 anions, and up to as many empty ones that are spread over fewer than ten atoms. The optical permittivity is from r²SCAN in VASP.", "check_against_measurements": {"summary": "This method failed its check, against 20 barriers for holes by photoemission on MoS₂ and WS₂ of one or more layers. A change of insulator was 1.31 eV off (root mean square), where 0.5 was allowed and predicting no change gives 1.28. The values were 1.0 eV off, and the worst, one each of TiO₂ and ZnO, 2.5 eV. Three changes of channel on silica were 0.95 eV off, against 0.57. Six conduction edges by internal photoemission were from 0.4 eV too low to 1.4 eV too high. These figures are from before hydrogen was tethered to the anions in the melt. The channel's gap, which the barrier for electrons subtracts, is unchecked, as are the density, the permittivity and the bonds.", "properties": {}}, "caveats": ["By our own rule, a cell is partly crystallised if its cations' strongest Bragg peak is over half a perfect crystal's. Glassy ones have 0.15 to 0.4 of it, and some lie between.", "The hybrid's gaps of these glasses can miss those of real films by about 2 eV either way. Silica's is 9.9 eV against a measured 8.9 (Afanas'ev and Stesmans, 2000)."], "quench_ps": 13.8, "partly_crystallised": false, "density_g_cm3": 7.784, "optical_permittivity_zz": 4.026, "gap_ev": {"r2scan": 4.01, "hse06": 5.073, "dielectric_dependent_pbe0": 5.827, "dielectric_dependent_pbe0_with_vibrations": 5.684}, "cations": {"Hf": {"anions_around": 6.417, "median_bond_angstrom": 2.116}, "Ta": {"anions_around": 5.667, "median_bond_angstrom": 1.953}}, "largest_force_left_ev_angstrom": 0.05, "structure_from_learned_potential": {"lattice_angstrom": [[11.145, 0.0, 0.0], [0.0, 11.145, 0.0], [0.0, 0.0, 11.145]], "sites_fractional": [["O", 0.6373, 0.4577, 0.9626], ["Ta", 0.8844, 0.4727, 0.105], ["O", 0.8721, 0.1864, 0.3963], ["O", 0.1319, 0.6095, 0.488], ["Ta", 0.112, 0.0228, 0.2294], ["O", 0.7739, 0.3179, 0.6842], ["O", 0.0642, 0.1361, 0.1198], ["Ta", 0.8701, 0.3768, 0.5291], ["O", 0.5073, 0.9356, 0.4206], ["O", 0.9848, 0.1821, 0.8656], ["Hf", 0.9074, 0.8821, 0.8845], ["O", 0.0604, 0.8124, 0.9346], ["O", 0.8532, 0.722, 0.7969], ["O", 0.0584, 0.708, 0.6906], ["O", 0.5071, 0.5417, 0.182], ["Hf", 0.7191, 0.635, 0.6658], ["Hf", 0.7244, 0.9534, 0.1055], ["Ta", 0.727, 0.362, 0.8573], ["O", 0.1102, 0.0971, 0.3843], ["Ta", 0.3133, 0.154, 0.5795], ["O", 0.6758, 0.6532, 0.3703], ["O", 0.3086, 0.9896, 0.5656], ["O", 0.368, 0.1752, 0.4048], ["Hf", 0.546, 0.136, 0.9033], ["O", 0.0588, 0.4183, 0.7694], ["O", 0.7612, 0.7841, 0.5703], ["O", 0.7321, 0.2094, 0.9405], ["O", 0.3598, 0.5306, 0.7371], ["O", 0.8671, 0.5306, 0.5984], ["O", 0.4008, 0.3365, 0.2371], ["O", 0.2056, 0.1744, 0.7189], ["O", 0.7159, 0.3399, 0.4608], ["Hf", 0.9005, 0.1885, 0.0369], ["O", 0.5523, 0.0077, 0.1763], ["O", 0.5652, 0.9041, 0.6722], ["O", 0.3583, 0.5261, 0.4524], ["O", 0.0324, 0.5292, 0.1609], ["O", 0.5808, 0.283, 0.7877], ["O", 0.7953, 0.9536, 0.4357], ["O", 0.2908, 0.7695, 0.6461], ["Ta", 0.147, 0.7626, 0.5604], ["Hf", 0.6015, 0.6856, 0.207], ["Hf", 0.9881, 0.5867, 0.8003], ["O", 0.4826, 0.3639, 0.5184], ["O", 0.4367, 0.0081, 0.8541], ["O", 0.0497, 0.8859, 0.4987], ["Ta", 0.3242, 0.6003, 0.9067], ["O", 0.7801, 0.949, 0.7697], ["Ta", 0.3263, 0.365, 0.3931], ["Ta", 0.0612, 0.2563, 0.7401], ["O", 0.758, 0.5799, 0.1303], ["O", 0.9027, 0.0389, 0.6088], ["O", 0.6682, 0.1212, 0.5872], ["O", 0.6497, 0.3459, 0.1909], ["O", 0.2844, 0.7971, 0.4199], ["O", 0.1437, 0.8618, 0.158], ["O", 0.6111, 0.4796, 0.6519], ["Ta", 0.4509, 0.5297, 0.597], ["Hf", 0.1037, 0.6937, 0.0593], ["O", 0.8813, 0.3203, 0.1833], ["O", 0.2404, 0.3068, 0.5299], ["O", 0.5212, 0.6813, 0.5777], ["Hf", 0.4283, 0.8498, 0.5626], ["O", 0.6341, 0.9828, 0.9542], ["O", 0.1518, 0.5903, 0.9015], ["O", 0.282, 0.6887, 0.0565], ["O", 0.951, 0.4332, 0.3936], ["Hf", 0.5338, 0.8558, 0.8614], ["O", 0.8133, 0.8064, 0.0114], ["O", 0.7983, 0.5189, 0.8107], ["O", 0.878, 0.0135, 0.0069], ["O", 0.3935, 0.4705, 0.9856], ["O", 0.727, 0.8294, 0.2336], ["O", 0.7743, 0.1188, 0.1751], ["Ta", 0.4653, 0.0482, 0.3095], ["O", 0.1805, 0.6609, 0.2541], ["Ta", 0.7343, 0.2389, 0.2923], ["O", 0.9633, 0.9621, 0.28], ["Ta", 0.0697, 0.5527, 0.3425], ["O", 0.8825, 0.3711, 0.9644], ["O", 0.9344, 0.6, 0.9795], ["O", 0.4489, 0.7766, 0.2349], ["O", 0.1842, 0.4179, 0.3238], ["O", 0.3983, 0.7422, 0.8629], ["Ta", 0.7377, 0.9644, 0.6114], ["Ta", 0.4983, 0.3904, 0.1097], ["Ta", 0.2878, 0.7956, 0.2527], ["Hf", 0.804, 0.7698, 0.385], ["O", 0.6284, 0.6985, 0.8047], ["Hf", 0.7373, 0.653, 0.9467], ["O", 0.4592, 0.1792, 0.6465], ["O", 0.5977, 0.7483, 0.0272], ["O", 0.9459, 0.6741, 0.3403], ["O", 0.4806, 0.2352, 0.0268], ["O", 0.9875, 0.2656, 0.5897], ["Ta", 0.6075, 0.279, 0.6102], ["O", 0.5987, 0.1608, 0.3461], ["Ta", 0.9529, 0.0399, 0.4466], ["O", 0.3002, 0.9848, 0.2556]]}, "structure_after_r2scan": {"lattice_angstrom": [[11.311, 0.2, 0.045], [0.2, 11.065, 0.041], [0.045, 0.041, 11.089]], "sites_fractional": [["O", 0.6397, 0.4578, 0.9634], ["Ta", 0.8881, 0.4719, 0.1102], ["O", 0.8688, 0.1911, 0.4033], ["O", 0.1351, 0.608, 0.4888], ["Ta", 0.1136, 0.027, 0.2305], ["O", 0.7767, 0.3149, 0.6808], ["O", 0.0626, 0.1389, 0.1185], ["Ta", 0.8681, 0.3653, 0.5205], ["O", 0.507, 0.9299, 0.4186], ["O", 0.9866, 0.1811, 0.8645], ["Hf", 0.9072, 0.8828, 0.879], ["O", 0.0549, 0.8054, 0.9364], ["O", 0.857, 0.7204, 0.7931], ["O", 0.0643, 0.7053, 0.6936], ["O", 0.5122, 0.5421, 0.1739], ["Hf", 0.721, 0.6296, 0.6619], ["Hf", 0.7178, 0.9563, 0.0953], ["Ta", 0.7328, 0.3622, 0.8597], ["O", 0.1055, 0.1012, 0.3851], ["Ta", 0.3271, 0.1656, 0.5933], ["O", 0.6742, 0.6549, 0.368], ["O", 0.3153, 0.0032, 0.5694], ["O", 0.3739, 0.1776, 0.4111], ["Hf", 0.5278, 0.1358, 0.8815], ["O", 0.0562, 0.4182, 0.7664], ["O", 0.7538, 0.7826, 0.5668], ["O", 0.7403, 0.2123, 0.9424], ["O", 0.3561, 0.5328, 0.7324], ["O", 0.8555, 0.5229, 0.5842], ["O", 0.4041, 0.3357, 0.2346], ["O", 0.213, 0.1781, 0.7261], ["O", 0.7106, 0.3405, 0.4586], ["Hf", 0.8992, 0.1869, 0.0377], ["O", 0.5485, 0.0076, 0.1739], ["O", 0.56, 0.9071, 0.675], ["O", 0.3677, 0.5257, 0.4439], ["O", 0.0345, 0.5272, 0.1646], ["O", 0.5883, 0.2966, 0.7897], ["O", 0.7993, 0.9538, 0.4344], ["O", 0.2887, 0.7795, 0.6497], ["Ta", 0.1508, 0.762, 0.5631], ["Hf", 0.6004, 0.6861, 0.2054], ["Hf", 0.9933, 0.5879, 0.808], ["O", 0.4776, 0.3548, 0.5315], ["O", 0.422, 0.0022, 0.8631], ["O", 0.055, 0.8911, 0.5068], ["Ta", 0.3224, 0.6007, 0.9046], ["O", 0.7737, 0.9459, 0.7686], ["Ta", 0.3292, 0.3657, 0.3922], ["Ta", 0.0635, 0.2552, 0.7402], ["O", 0.7576, 0.5791, 0.1298], ["O", 0.8958, 0.0338, 0.61], ["O", 0.6637, 0.1203, 0.5855], ["O", 0.6451, 0.3372, 0.1893], ["O", 0.2813, 0.7974, 0.4207], ["O", 0.1457, 0.8643, 0.1581], ["O", 0.6103, 0.483, 0.6449], ["Ta", 0.4504, 0.5318, 0.5946], ["Hf", 0.1048, 0.6903, 0.0645], ["O", 0.8735, 0.3185, 0.1875], ["O", 0.246, 0.3134, 0.5355], ["O", 0.5139, 0.6846, 0.5753], ["Hf", 0.4278, 0.855, 0.5668], ["O", 0.6278, 0.9935, 0.9431], ["O", 0.1521, 0.5837, 0.9078], ["O", 0.2798, 0.6893, 0.055], ["O", 0.9573, 0.4299, 0.3923], ["Hf", 0.5306, 0.8539, 0.8657], ["O", 0.8082, 0.8101, 0.0026], ["O", 0.8031, 0.5178, 0.8089], ["O", 0.8758, 0.0125, 0.0032], ["O", 0.3955, 0.4713, 0.9816], ["O", 0.7258, 0.8309, 0.2271], ["O", 0.7745, 0.1124, 0.1773], ["Ta", 0.4631, 0.0471, 0.3094], ["O", 0.1787, 0.661, 0.2553], ["Ta", 0.7293, 0.2323, 0.2938], ["O", 0.9688, 0.9642, 0.283], ["Ta", 0.0703, 0.5519, 0.3457], ["O", 0.889, 0.3728, 0.9687], ["O", 0.9332, 0.6005, 0.9836], ["O", 0.4452, 0.775, 0.2326], ["O", 0.1882, 0.4165, 0.324], ["O", 0.4027, 0.737, 0.8617], ["Ta", 0.736, 0.9608, 0.6099], ["Ta", 0.5009, 0.3887, 0.1052], ["Ta", 0.2854, 0.7946, 0.2527], ["Hf", 0.7986, 0.771, 0.3799], ["O", 0.6336, 0.6997, 0.8035], ["Hf", 0.7414, 0.6545, 0.9441], ["O", 0.4662, 0.1752, 0.6807], ["O", 0.5994, 0.7571, 0.0263], ["O", 0.9442, 0.6752, 0.3426], ["O", 0.4812, 0.2382, 0.0139], ["O", 0.9903, 0.2571, 0.5897], ["Ta", 0.6123, 0.281, 0.6154], ["O", 0.5974, 0.1532, 0.346], ["Ta", 0.9547, 0.0387, 0.4484], ["O", 0.2992, 0.9867, 0.257]]}, "run_times": ["r²SCAN and HSE06 on the channel in our DFT code, 2 runs (3 to 12 atoms): 22 to 28 s each on 16 vCPUs (AMD EPYC, Intel Xeon).", "melt, quench and vibrations of the glass with PET-MAD, 6 runs (99 atoms): 2,014 to 2,420 s each on 4 vCPUs (AMD EPYC).", "r²SCAN relaxation of the glass in our DFT code, 6 runs (99 atoms): 110 to 450 s each on 16 vCPUs (AMD EPYC, Intel Xeon).", "levels of the glass in our DFT code, once with HSE06 and twice with dielectric-dependent PBE0, 6 runs (99 atoms): 310 to 580 s each on 16 vCPUs (AMD EPYC, Intel Xeon).", "melt and quench of the film with PET-MAD, 16 runs (121 atoms): 1,759 to 2,041 s each on 4 vCPUs (AMD EPYC).", "relaxation of the sheet on the film with PET-MAD and D3, 16 runs (157 atoms): 430 to 992 s each on 4 vCPUs (AMD EPYC).", "r²SCAN+rVV10 relaxation of the stack in our DFT code, 16 runs (157 atoms): 80 to 158 s each on 16 vCPUs (AMD EPYC, Intel Xeon)."]}